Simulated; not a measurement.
{"formula": "Ca3Ag2Ga9", "space_group": "Immm", "property": "Bader charges", "method": {"name": "r²SCAN, with Bader's analysis of the density", "program": "our DFT code", "known_error": "In our tests on over 100 crystals, our DFT code's and VASP's mean charges of an element differed by 0.01 e in the median, and by about 0.3 e at most, in perchlorates, where our DFT code's match a calculation with all the electrons."}, "notes": ["Sites are numbered by element in the order of the structure's list, and are given only where an element's atoms differ by 0.05 e or more.", "A Bader charge is not an oxidation state: in a salt it's usually smaller, and in an alloy it also counts how the atoms share the space.", "Our own script averages the atoms' charges, and gives any maximum of the density on a bond between two like atoms of a non-metal or metalloid to those atoms.", "Electrons between the atoms, as in an electride, count as an atom's unless the density has a maximum there."], "structure": {"cell": {"a": 4.345, "b": 9.617, "c": 12.891}, "sites": [["Ca", "2a", 0, 0, 0], ["Ca", "4i", 0, 0, 0.2999], ["Ag", "4h", 0, 0.1853, 0.5], ["Ga", "2d", 0.5, 0, 0.5], ["Ga", "8l", 0, 0.2789, 0.1452], ["Ga", "8l", 0, 0.3678, 0.3413]], "relaxed_in": "r²SCAN", "starting_structure": "a calculated one from the Alexandria database"}, "values": {"mean_charges_e": {"Ca": 1.36, "Ag": -0.44, "Ga": -0.36}, "charges_of_unlike_sites_e": {"Ga1": -0.15, "Ga2": -0.32, "Ga3": -0.45}, "mean_basin_volumes_Å3": {"Ca": 13.8, "Ag": 21.1, "Ga": 20.6}}, "ground_state": {"method": "r²SCAN", "program": "our DFT code", "energy_above_hull_meV_per_atom": 1, "magnetic_order": "none"}, "run_times": {"this_property": ["Our DFT code, r²SCAN single point with Bader charges (14 atoms, 324 k-points): 18 s on 16 vCPUs (AMD EPYC)."]}}